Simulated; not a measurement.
{"formula": "Pb3SnCl8", "space_group": "C2", "property": "orbital make-up of the electronic states", "method": {"name": "r²SCAN+rVV10, with Löwdin's projections of the states", "program": "our DFT code", "known_error": "In our tests on 61 crystals, our DFT code and VASP agreed within 0.05 eV on a centre and 1 point on a share nine times in ten, but another choice of orbitals often changes a share by 10 to 60% of itself, and typically moves a centre by 0.1 eV, or by 0.3 for an early metal's d and 0.7 for a metal's p."}, "notes": ["Our DFT code projects the states on free atoms' orbitals, made orthogonal by Löwdin's method, and our own script averages over energy, so counts and shares are approximate.", "A shell's centre is the mean energy of the middle 80% of its filled states, over all its element's atoms, and its marks are the means around their 10% and 90% points. Its count includes its share of the bonds, so a formally empty shell has one too.", "Energies are from the valence-band top, and states are counted down to −17 eV. A shell may have gaps between its marks, so its centre is a mean and needn't be a level. Weight in a distant band can pull a mark far out, and the centre too.", "The shares of the highest filled and the lowest empty state are means over any states that are degenerate with them. Those within 0.3 eV can differ, since a flatter band nearby can outweigh that state.", "The rest of the states lies in shells that aren't named, such as most elements' outer s, or in no orbital, as between the atoms.", "These states are calculated without spin–orbit coupling, which would split Pb 6p and Sn 5p.", "The remaining notes are on the crystal's structure and ground state.", "Without spin–orbit coupling, the gap in r²SCAN+rVV10 of a halide of Tl or Pb is typically about 10% too narrow.", "With spin–orbit coupling a gap in r²SCAN+rVV10 is usually too narrow, so it needn't be nearer the real one than the gap without."], "caution": "The crystal's structure or ground state is in some doubt; see the notes after the results.", "structure": {"cell": {"a": 9.054, "b": 13.51, "c": 6.767, "beta": 125.66}, "sites": [["Pb", "2a", 0, 0, 0], ["Pb", "2a", 0, 0.4314, 0], ["Pb", "2b", 0, 0.7439, 0.5], ["Sn", "2b", 0, 0.3133, 0.5], ["Cl", "4c", 0.13, 0.1812, 0.3623], ["Cl", "4c", 0.1364, 0.5696, 0.8538], ["Cl", "4c", 0.1906, 0.9248, 0.4976], ["Cl", "4c", 0.1986, 0.8206, 0.0042]], "relaxed_in": "r²SCAN+rVV10", "starting_structure": "a calculated one from the Alexandria database"}, "values": {"filled_shells": {"Pb 6s": {"electrons_per_atom": 2.0, "centre_eV": -6.47, "lower_mark_eV": -8.1, "upper_mark_eV": -1.2}, "Pb 6p": {"electrons_per_atom": 1.2, "centre_eV": null, "lower_mark_eV": null, "upper_mark_eV": -2.0}, "Sn 5s": {"electrons_per_atom": 1.9, "centre_eV": -4.33, "lower_mark_eV": -8.1, "upper_mark_eV": -0.2}, "Sn 5p": {"electrons_per_atom": 1.4, "centre_eV": null, "lower_mark_eV": null, "upper_mark_eV": -1.3}, "Cl 3p": {"electrons_per_atom": 5.5, "centre_eV": -2.29, "lower_mark_eV": -4.2, "upper_mark_eV": -1.2}}, "shares_within_0.3_eV_of_the_valence_band_top_percent": {"Cl 3p": 61, "Sn 5s": 28, "Sn 5p": 5, "Pb 6s": 2, "Pb 6p": 2, "the rest": 1}, "shares_within_0.3_eV_of_the_conduction_band_bottom_percent": {"Pb 6p": 56, "Sn 5p": 22, "Cl 3p": 8, "the rest": 13}, "shares_of_the_highest_filled_state_percent": {"Cl 3p": 65, "Sn 5s": 24, "Pb 6s": 5, "Sn 5p": 4, "Pb 6p": 1, "the rest": 1}, "shares_of_the_lowest_empty_state_percent": {"Pb 6p": 60, "Sn 5p": 21, "Cl 3p": 5, "the rest": 14}}, "ground_state": {"method": "r²SCAN+rVV10", "program": "our DFT code", "energy_above_hull_meV_per_atom": 51, "magnetic_order": "none"}, "notes_on_the_results": {"notes": ["Part of Pb 6p lies far down, among the s bands, which pull its lower mark down to −14.7 eV, and can pull its centre too, which comes out at −4.94 eV, so neither is given as a value.", "Part of Sn 5p lies far down, among the s bands, which pull its lower mark down to −14.7 eV, and can pull its centre too, which comes out at −4.92 eV, so neither is given as a value.", "The remaining notes are on the crystal's structure and ground state.", "The crystal's relaxation began in space group P1 with 12 atoms in the primitive cell, and ended within 0.03 Å of the higher symmetry of space group C2.", "Started from a learned potential's guess instead, DFT relaxes the crystal into another form, with space group C2 and 27.98 Å³ per atom, which is 7 meV per atom lower, and which the energy above the hull doesn't count."]}, "run_times": {"this_property": ["Our DFT code, r²SCAN+rVV10 single point with density of states (12 atoms, 80 k-points, 720-point k-mesh for the density of states): 84 s on 16 vCPUs (Intel Xeon)."]}}